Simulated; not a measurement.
{"formula": "NpHCl6", "space_group": "P-1", "property": "altermagnetism and spin splitting", "method": {"name": "r²SCAN+rVV10", "program": "dft", "known_error": "Its classing of a given order agreed with a second analysis for all 137 antiferromagnets in our tests, so it is as sure as the calculated order and structure."}, "notes": ["These values belong to the calculated collinear order, which may well not be the real one, and another order would have others.", "The values leave out spin–orbit coupling.", "The remaining notes are on the crystal's structure and ground state.", "A partly filled 5f shell has several states in r²SCAN, and a calculation can end in one that is up to 0.1 eV per atom above the lowest, with another gap and another ranking of the magnetic orders.", "The moments on neptunium are the spins alone, without the orbital moment, which opposes the spin and is usually as large or larger. The real moments on neptunium, and their order, may be quite different, or they may vanish.", "r²SCAN puts the filled 5f levels of neptunium too high and the empty ones too low, so the real gap may be much wider than r²SCAN's, as it was by 1.5 to 2 eV in our tests of three dioxides.", "With spin–orbit coupling a gap in r²SCAN+rVV10 is usually too narrow, so it needn't be nearer the real one than the gap without.", "r²SCAN+rVV10 can choose the wrong magnetic order, or give one to a crystal that really has none."], "caution": "The crystal's structure or ground state is in some doubt; see the notes after the results.", "structure": {"cell": {"a": 6.383, "b": 6.273, "c": 6.807, "alpha": 88.87, "beta": 117.25, "gamma": 117.43}, "sites": [["Np", "1a", 0, 0, 0], ["H", "1e", 0.5, 0.5, 0], ["Cl", "2i", 0.1358, 0.8942, 0.749], ["Cl", "2i", 0.1808, 0.7736, 0.2622], ["Cl", "2i", 0.4881, 0.4192, 0.2146]], "relaxed_in": "r²SCAN+rVV10", "starting_structure": "a calculated one from the Alexandria database"}, "values": {"is_altermagnet": false, "largest_spin_moment_within_a_sphere_μB": 2.14}, "ground_state": {"method": "r²SCAN+rVV10", "program": "dft", "energy_above_hull_meV_per_atom": 34, "magnetic_order": "antiferromagnetic", "kind_of_order_is_decided_in_this_method": false}, "notes_on_the_results": {"notes": ["In the calculated order, spins are parallel out to 6.27 Å, and opposed in all of the Np–Np pairs at 6.38 Å and in all at 6.57 Å. The real crystal's pattern can be another.", "It isn't an altermagnet, since a translation takes one spin's atoms to the other's, which makes the two spins' bands the same at every k-point. None of the orders that were searched is one.", "The remaining notes are on the crystal's structure and ground state.", "The crystal's relaxation moved far from the starting structure.", "The magnetic order is undecided, since the lowest states are too close to rank with confidence.", "The gap depends on the order: in r²SCAN+rVV10 and on the same k-points, another state, with a net moment of 2.0 μB per formula unit, has a gap that is 0.08 eV narrower."]}}